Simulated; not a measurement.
{"series": "Co in place of Sc at the grain boundaries of Al3Sc (L12)", "what_changes": "the boundary", "about": "These values are gathered from the members' own records, and the series may have further members that aren't given here. A pair of members is compared in the methods that have both. The methods disagree on it if two put it in opposite orders, each by more than any stated margin, and it's otherwise too close to tell if one is within that margin. Signs are counted likewise. A percentage is null where the mean size is within the margin. Agreement between methods doesn't show that they're right.", "quantities": [{"quantity": "segregation energy, in eV: the guest's lowest form at the boundary less its lowest in the bulk, so negative where it's bound", "methods_and_checks": ["r²SCAN relaxations, from a learned potential's search, with the other methods as single points on those structures, scaled to their own lattices. They're at 0 K, with one guest in a small periodic cell. A guest is kept to its named sort of site, in the bulk too, though it may prefer another. In our tests on 6 cases in conducting compounds, twice the area moved the lowest segregation energy by 0.03 eV on average (3% of the mean size, and at most 0.05 eV), and the change in the work of separation by 0.02 eV on average (2% of the mean size, and at most 0.03 eV). Harder searches on other potentials found a form over 0.05 eV lower, in the bulk or at the boundary, in 1 of 20 random cases, and on the faces in 1 of 20. The wider cells were of NiAl, RuAl and TiN, the searches were in those, ZrN and TaN, and neither had a silicide or an antisite. Too few measurements could be compared to pass or fail our segregation energies in conducting compounds. Against the only one, a loosely measured free energy in NiAl, r²SCAN bound the guest too strongly, by 438% of the measured size."], "members": [{"member": "Σ11 (113)[1-10] symmetric tilt boundary", "r²SCAN": -1.11, "PBEsol": -0.96, "RPBE": -0.87}, {"member": "Σ5 (210)[001] symmetric tilt boundary", "r²SCAN": -1.09, "PBEsol": -1.03, "RPBE": -0.92}, {"member": "Σ3 (112)[1-10] symmetric tilt boundary", "r²SCAN": -1.28, "PBEsol": -1.22, "RPBE": -1.05}, {"member": "Σ5 (310)[001] symmetric tilt boundary", "r²SCAN": -1.58, "PBEsol": -1.43, "RPBE": -1.28}], "agreement": {"margin": 0.05, "PBEsol against r²SCAN": {"on_each_member's_sign": {"agree": 4, "disagree": 0}, "on_each_pair's_order": {"agree": 5, "disagree": 0, "too_close_to_tell": 1}, "mean_difference": 0.105, "mean_absolute_difference_as_percent_of_the_mean_size": 8.3, "mean_absolute_difference_in_changes_between_members_as_percent_of_their_mean_size": 22.0}, "RPBE against r²SCAN": {"on_each_member's_sign": {"agree": 4, "disagree": 0}, "on_each_pair's_order": {"agree": 5, "disagree": 0, "too_close_to_tell": 1}, "mean_difference": 0.235, "mean_absolute_difference_as_percent_of_the_mean_size": 18.6, "mean_absolute_difference_in_changes_between_members_as_percent_of_their_mean_size": 24.4}}}]}